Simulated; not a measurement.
{"formula": "ScZr5Ru4", "space_group": "P4/mmm", "property": "Bader charges", "method": {"name": "r²SCAN, with Bader's analysis of the density", "program": "our DFT code", "known_error": "In our tests on over 100 crystals, our DFT code's and VASP's mean charges of an element differed by 0.01 e in the median, and by about 0.3 e at most, in perchlorates, where our DFT code's match a calculation with all the electrons."}, "notes": ["Sites are numbered by element in the order of the structure's list, and are given only where an element's atoms differ by 0.05 e or more.", "A Bader charge is not an oxidation state: in a salt it's usually smaller, and in an alloy it also counts how the atoms share the space.", "Our own script averages the atoms' charges, and gives any maximum of the density on a bond between two like atoms of a non-metal or metalloid to those atoms.", "Electrons between the atoms, as in an electride, count as an atom's unless the density has a maximum there.", "The remaining notes are on the crystal's structure and ground state.", "r²SCAN can give a metal moments that are too large, or that the real one lacks, and can choose the wrong order."], "caution": "The crystal's structure or ground state is in some doubt; see the notes after the results.", "structure": {"cell": {"a": 3.261, "c": 17.533}, "sites": [["Sc", "1a", 0, 0, 0], ["Zr", "1d", 0.5, 0.5, 0.5], ["Zr", "2h", 0.5, 0.5, 0.1284], ["Zr", "2h", 0.5, 0.5, 0.3138], ["Ru", "2g", 0, 0, 0.2206], ["Ru", "2g", 0, 0, 0.4068]], "relaxed_in": "r²SCAN", "starting_structure": "a calculated one from the Alexandria database"}, "values": {"mean_charges_e": {"Sc": 0.94, "Zr": 1.12, "Ru": -1.64}, "charges_of_unlike_sites_e": {"Zr1": 1.55, "Zr2": 0.47, "Zr3": 1.55, "Ru1": -1.71, "Ru2": -1.56}, "mean_basin_volumes_Å3": {"Sc": 15.6, "Zr": 16.4, "Ru": 22.3}}, "ground_state": {"method": "r²SCAN", "program": "our DFT code", "energy_above_hull_meV_per_atom": 54, "magnetic_order": "ferromagnetic", "kind_of_order_is_decided_in_this_method": false}, "notes_on_the_results": {"notes": ["The remaining notes are on the crystal's structure and ground state.", "The magnetic order is undecided, since the lowest states are too close to rank with confidence."]}, "run_times": {"this_property": ["Our DFT code, r²SCAN single point with Bader charges (10 atoms, 484 k-points, spin-polarised): 38 s on 16 vCPUs (Intel Xeon)."]}}